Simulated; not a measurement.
{"formula": "KIn2Sn2Cl7", "space_group": "Imm2", "property": "spin–orbit splittings at the band edges", "method": {"name": "r²SCAN with spin–orbit coupling", "program": "dft", "known_error": "In our tests on 11 semiconductors with no atom heavier than tellurium, r²SCAN's split-off energies were typically 5% under the measured ones (in Carrier and Wei, arXiv:cond-mat/0403409), while its gaps are usually too narrow, and its spin splittings have had only one test against measurement (Sakano et al., arXiv:1205.3005)."}, "notes": ["The bands, and so the gap, were made self-consistent with spin–orbit coupling, with no atom moved.", "Coordinates of k are in the reciprocal axes of the conventional cell.", "The remaining notes are on the crystal's structure and ground state.", "The gap of a halide in r²SCAN+rVV10 is typically 25 to 35% too narrow, by our tests.", "With spin–orbit coupling a gap in r²SCAN+rVV10 is usually too narrow, so it needn't be nearer the real one than the gap without."], "values": {"r²SCAN_gap_without_the_coupling_eV": 2.08, "r²SCAN_gap_with_the_coupling_eV": 1.94, "valence_top_at": "zone-boundary point k = (0.5, 0.5, 0.5)", "conduction_bottom_at": "zone-boundary point k = (0.5, 0.5, 0.5)", "valence_spin_splitting_meV": 13, "conduction_spin_splitting_meV": 230, "conduction_spin_splitting_coefficient_α_eV_Å": 1.3}, "structure": {"cell": {"a": 5.469, "b": 23.235, "c": 6.128}, "sites": [["K", "2a", 0, 0, 0], ["In", "4d", 0, 0.2908, 0.5311], ["Sn", "4d", 0, 0.3891, 0.93], ["Cl", "2b", 0, 0.5, 0.8115], ["Cl", "4d", 0, 0.1034, 0.4052], ["Cl", "4d", 0, 0.2651, 0.082], ["Cl", "4d", 0, 0.4168, 0.3312]], "relaxed_in": "r²SCAN+rVV10", "starting_structure": "a calculated one from the Alexandria database"}, "ground_state": {"method": "r²SCAN+rVV10", "program": "dft", "energy_above_hull_meV_per_atom": 114, "magnetic_order": "none"}, "notes_on_the_results": {"notes": ["Without the coupling, neither edge is a threefold level that lies clear of the other bands, so no split-off energy is given.", "Spins at the valence edge: the band's two branches lie 13 meV apart, with their spins along [0 0 1]. The edge is a valley away from the k-points at which time reversal makes them meet, so it has no linear coefficient. Of such points the band comes nearest to the edge at the zone-boundary point k = (0.5, 0, 0.5), 5.8 meV lower, near which its branches part by 2αk, with α of 0.07 eV Å along [0 1 0], 0.06 roughly along [1 0 1], and next to nothing at right angles to both.", "Spins at the conduction edge: the next level's spin isn't opposed to the edge's. The edge and the nearest level with an opposed spin lie 228 meV apart. The edge lies 0.139 Å⁻¹ from the zone-boundary point k = (0.5, 0, 0.5), where time reversal makes them meet, and 85 meV lower than the band there. Near that point they part by 2αk, with a linear coefficient α of 1.29 eV Å roughly along [3 0 −1], 1.09 along [0 1 0], and next to nothing at right angles to both. The edge's offset is partly in a direction with less splitting, and parts the levels only as 0.115 Å⁻¹ would at the largest α. The spins mix Rashba's pattern with Dresselhaus's. Their component along any one axis makes up at most 71% of their squared length, with each direction of k weighted by its splitting squared. But the spin–orbit field that splits the branches keeps less to one axis than the spins do, since they follow it more fully along some axes than along others. The field's share, which is the largest α² over the sum of α² along α's three principal axes, is 58%, and counts as the overall share. Rashba's pattern makes up 71% of the spins' squared length, with the same weights."]}, "run_times": {"this_property": ["r²SCAN single point, 2 runs (12 atoms): 12 s (25 k-points) and 32 s (144 k-points) on 4 vCPUs (Intel Xeon).", "r²SCAN single point with band energies (12 atoms, 25 k-points, bands at 51 k-points): 11 s on 16 vCPUs (Intel Xeon).", "r²SCAN single point with band energies, 2 runs (12 atoms, 25 k-points): 18 s (bands at 15 k-points) and 36 s (bands at 31 k-points) on 4 vCPUs (Intel Xeon).", "r²SCAN+SOC single point with band energies (12 atoms, 25 k-points, with a search for the band edges over many further k-points): 77 s on 16 vCPUs (Intel Xeon).", "Together these used 30 vCPU-minutes."]}}